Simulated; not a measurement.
{"formula": "Eu2BiInO7", "space_group": "Imma", "property": "band gap", "method": {"name": "HSE06, without phonons or spin–orbit coupling", "program": "dft", "known_error": "We have no test on trivalent europium, whose empty 4f level may set the gap, and in our tests on three chalcogenides of divalent europium, whose gaps start from 4f levels, HSE06 was 1 to 1.5 eV narrower than the measured gap."}, "notes": ["Spin–orbit coupling, which is left out, splits a partly filled f shell, and may change this gap markedly.", "The remaining notes are on the crystal's structure and ground state.", "r²SCAN puts Eu's filled 4f levels too high, which narrows the gap of a compound of divalent Eu or closes it, and its volume can be 5% too small. It also binds trivalent Eu too weakly, by about 0.6 eV for each Eu atom beyond its usual error, in our test against measurement.", "r²SCAN can choose the wrong magnetic order, or give one to a crystal that really has none."], "caution": "The crystal's structure or ground state is in some doubt; see the notes after the results.", "values": {"band_gap_eV": 2.2, "gap_type": "direct", "valence_top_at": "Γ", "conduction_bottom_at": "Γ", "least_direct_gap_eV": 2.2, "band_gap_with_spin_orbit_eV": null}, "structure": {"cell": {"a": 7.465, "b": 7.682, "c": 10.662}, "sites": [["Eu", "4a", 0, 0, 0], ["Eu", "4c", 0.25, 0.25, 0.25], ["Bi", "4b", 0, 0, 0.5], ["In", "4d", 0.25, 0.25, 0.75], ["O", "4e", 0, 0.25, 0.1282], ["O", "4e", 0, 0.25, 0.4166], ["O", "4e", 0, 0.25, 0.85], ["O", "16j", 0.21, 0.029, 0.6262]], "relaxed_in": "r²SCAN", "starting_structure": "a guess, made by putting other elements into another crystal's structure, and relaxing or resizing it with learned potentials"}, "ground_state": {"method": "r²SCAN", "program": "dft", "energy_above_hull_meV_per_atom": 0, "band_gap_eV": 0.27, "band_gap_with_spin_orbit_eV": 0.27, "magnetic_order": "ferromagnetic"}, "notes_on_the_results": {"notes": ["Both edges belong to the majority spin.", "HSE06 with spin–orbit coupling isn't set up here for magnets. The change that the coupling makes in r²SCAN would leave a gap of 2.21 eV, but what it does to this partly filled shell there needn't hold in HSE06.", "The remaining notes are on the crystal's structure and ground state.", "Its Eu has a moment of about 6 μB, which marks it as trivalent, or nearly so. The real trivalent ion has no moment in its ground state, since its orbital moment, which is left out here, cancels its spin. r²SCAN also puts its one empty majority-spin 4f level at or just above the Fermi level, which closes any real gap or makes it far too narrow."]}, "run_times": {"this_property": ["HSE06 single point with band energies (22 atoms, 3×3×3 k-mesh, bands at 5 k-points, spin-polarised): 75 s on 16 vCPUs (Intel Xeon)."]}}